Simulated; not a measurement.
{"formula": "Sr3Co2NbO9", "space_group": "C2", "property": "effective masses", "method": {"name": "r²SCAN+U without spin–orbit coupling or phonons, as the bare bands' conductivity masses, averaged over each edge's carriers at 300 K", "program": "The DFT code and BoltzTraP2 26.3.1", "known_error": "We have no test on magnets, whose masses depend strongly on the functional and the U."}, "notes": ["A carrier's mass is the harmonic mean over directions.", "The distance to the next band is the least at one k-point, among the states within 0.1 eV of the edge.", "The moments are held in their order, which a real crystal may have lost at 300 K. Another order, even of nearly the same energy, can halve or double a heavy mass.", "These masses can depend strongly on the U, and with the same U two codes differed by a quarter in one of our tests. Real carriers in such a crystal may hop as small polarons, which are left out.", "The remaining notes are on the crystal's structure and ground state.", "In our tests on oxides, the gap in r²SCAN with a U missed measured ones by 0.5 eV on average, and was about as often too wide as too narrow.", "r²SCAN+U can choose the wrong magnetic order, or give one to a crystal that really has none.", "With a U, an order of the d orbitals can distort a crystal far more than it really does."], "caution": "Some of these results are doubtful; see the notes after them.", "values": {"electron_mass_mₑ": 1.0, "electron_masses_by_direction_mₑ": {"at 4° from [10−1]": 0.4, "along b": 4.8, "at 24° from [101]": 7.0}, "electron_density_of_states_mass_mₑ": 1.8, "effective_density_of_conduction_states_at_300_K_per_cm3": 6.1e+19, "distance_to_the_next_conduction_band_of_its_spin_eV": 0.7, "hole_mass_mₑ": 0.93, "hole_masses_by_direction_mₑ": {"at 12° from [10−1]": 0.44, "along b": 1.4, "at 7° from [101]": 4.3}, "hole_density_of_states_mass_mₑ": 1.7, "effective_density_of_valence_states_at_300_K_per_cm3": 5.4e+19, "distance_to_the_next_valence_band_of_its_spin_eV": 0.36}, "structure": {"cell": {"a": 9.607, "b": 5.559, "c": 6.803, "beta": 90.53}, "sites": [["Sr", "2a", 0, 0, 0], ["Sr", "4c", 0.1655, 0.5006, 0.3239], ["Co", "4c", 0.1667, 0.5024, 0.8389], ["Nb", "2b", 0, 0.0051, 0.5], ["O", "2a", 0, 0.4845, 0], ["O", "4c", 0.0824, 0.7708, 0.6727], ["O", "4c", 0.0851, 0.273, 0.6656], ["O", "4c", 0.1669, 0.0114, 0.3352], ["O", "4c", 0.25, 0.2051, 0.9941]], "relaxed_in": "r²SCAN+U (U = 2.3 eV on Co)", "starting_structure": "a calculated one from the Alexandria database"}, "ground_state": {"method": "r²SCAN+U", "program": "dft", "energy_above_hull_meV_per_atom": 36, "magnetic_order": "antiferromagnetic"}, "notes_on_the_results": {"notes": ["The gap of these bands, 0.44 eV, is well under HSE06's, 1.23, but HSE06 can overstate the gaps of such compounds, so either may be the nearer.", "The real crystal may be a metal, without these band edges.", "The magnetic cell is twice as large as the crystal's primitive cell. That folds the bands, so the next band can be the same one, brought from another wavevector.", "The remaining notes are on the crystal's structure and ground state.", "The crystal's relaxation began in space group P-3m1 with 15 atoms in the primitive cell, and didn't keep that symmetry."]}, "run_times": {"this_property": ["r²SCAN+U single point with band energies, 6 runs (30 atoms, 120 k-points, spin-polarised): from 77 s (bands at 48 k-points) to 4.2 min (bands at 320 k-points) on 16 vCPUs (AMD EPYC), summing to 18 min.", "BoltzTraP2, band interpolation and Boltzmann transport (30 atoms, 10 bands, 710 irreducible k-points): 29 s on 4 vCPUs (AMD EPYC).", "Together these used 4.9 vCPU-hours."]}}